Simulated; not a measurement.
{"formula": "ZrMoMn4", "space_group": "F-43m", "property": "magnetic ordering temperature, exchange couplings and magnons", "method": {"name": "r²SCAN linear response, with a classical Monte Carlo", "program": "The DFT code and UppASD 6.0.2"}, "notes": ["The spins are turned slightly, with all the electrons free to relax, and the energy is mapped on E = −Σ J e·e over pairs of unit vectors, so a positive J favours parallel spins.", "The model leaves out anisotropy, which can hold a collinear order against a small gain.", "The Curie–Weiss temperature is much rougher than an ordering temperature, and can have the wrong sign where couplings compete.", "A coupling's neighbours are the number of such pairs that an atom of its first site has, on average.", "The remaining notes are on the crystal's structure and ground state.", "r²SCAN can give a metal moments that are too large, or that the real one lacks, and can choose the wrong order.", "r²SCAN's large moments on Mn made several metals' volumes over 5% too large in our tests."], "caution": "Some of these results are doubtful; see the notes after them.", "values": {"neel_temperature_K": null, "mean_field_temperature_K": null, "curie_weiss_temperature_K": -2210, "model_keeps_the_order": false, "magnon_bandwidth_meV": null, "mean_spins_with_what_they_induce_μB": {"Mn": 2.71}, "chief_couplings": [{"pair": "Mn–Mn", "distance_Å": 2.53, "neighbours": 6, "spins": "67% opposed", "J_meV": {"from": -95.2, "to": -6.9}}, {"pair": "Mn–Mn", "distance_Å": 4.37, "neighbours": 12, "spins": "33% opposed", "J_meV": {"from": -26.5, "to": -2.9}}, {"pair": "Mn–Mn", "distance_Å": 5.05, "neighbours": 12, "spins": "67% opposed", "J_meV": {"from": -26.1, "to": 8.8}}, {"pair": "Mn–Mn", "distance_Å": 5.65, "neighbours": 12, "spins": "67% opposed", "J_meV": {"from": -22.3, "to": 0.4}}, {"pair": "Mn–Mn", "distance_Å": 6.68, "neighbours": 24, "spins": "33% opposed", "J_meV": {"from": -0.9, "to": 3.3}}, {"pair": "Mn–Mn", "distance_Å": 7.58, "neighbours": 18, "spins": "67% opposed", "J_meV": {"from": -3.5, "to": 1.8}}]}, "structure": {"cell": {"a": 7.142}, "sites": [["Zr", "4a", 0, 0, 0], ["Mo", "4c", 0.25, 0.25, 0.25], ["Mn", "16e", 0.6247, 0.6247, 0.6247]], "relaxed_in": "r²SCAN", "starting_structure": "a calculated one from the Alexandria database"}, "ground_state": {"method": "r²SCAN", "program": "dft", "energy_above_hull_meV_per_atom": 90, "magnetic_order": "antiferromagnetic"}, "notes_on_the_results": {"notes": ["In this calculation it is a metal.", "All of one atom's couplings add up to: Mn +208 meV. In such a sum each counts as positive where it favours this order. The model fades them out between 12 and 24 Å, and each sum is of the faded ones, though the chief couplings are given whole. Pairs that the crystal's symmetry relates have different couplings in this order, which no Heisenberg model on a rigid lattice would give. One cause may be that the order strains the cell, so that the pairs' lengths differ from those listed by up to 0.13 Å. The couplings are therefore averaged for all but the magnons, and then add up to: Mn +129 meV. In the model, parallel spins lie 350 meV per spin above this order, with the structure held.", "Cooled in UppASD, the model ends in a spiral or canted state, 1.6 meV per spin below this order. That gain is 2.5% of the cooled state's energy. In that state the Mn–Mn pairs at 2.53 Å that are opposed in this order have a mean cosine of −0.50, and the Mn–Mn pairs at 2.53 Å that are parallel in this order have a mean cosine of 0.00.", "In a classical Monte Carlo (UppASD) the cooled state orders at 143 K, against 513 K in mean field. Since that state isn't the collinear order that was calculated, neither of its temperatures is given as a value. Couplings from small turns may not hold so far from the calculated order, so they suggest only that turning some spins would lower it.", "The response is on a k-mesh of 500 points, with a smearing of 0.1 eV.", "A metal's distant couplings converge slowly. In our test on 142 metals of up to 16 atoms, by the force theorem, a k-mesh 1.5 times as fine, with the couplings faded out by 36 Å, changed the mean-field temperature by a median 1%. It changed those stiffnesses and magnon speeds that we would give as values by a median 3%, and one in ten by over 14%, and it reversed the order's stability against small turns in 9 of the metals.", "The remaining notes are on the crystal's structure and ground state.", "In its magnetic order, a distortion strains the crystal by up to 1.1% and shifts atoms by up to 0.05 Å, which is averaged out in the structure that is given."]}, "run_times": {"this_property": ["r²SCAN single point (12 atoms, 96 k-points, spin-polarised, light settings): 39 s on 4 vCPUs (Intel Xeon).", "r²SCAN single point with exchange couplings (12 atoms, 500 k-points, spin-polarised): 28 min on 16 vCPUs (Intel Xeon).", "UppASD, classical Heisenberg Monte Carlo temperature scan with the model's ground state and spin waves (8 spins and 10,136 couplings per cell, supercells of some thousands of spins): 12 min on 4 vCPUs (AMD EPYC).", "Together these used 8.3 vCPU-hours."]}}